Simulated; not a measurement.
{"formula": "Sr2HoRuO6", "space_group": "P2_1/c", "property": "surface energy and band edges", "of": {"face": "(0 1 0)", "termination": "O, with O at 0.17 Å and Sr at 1.15 Å beneath it as cut"}, "method": {"name": "r²SCAN on a slab, with HSE06 for the band edges that are marked so", "program": "our DFT code", "known_error": "Magnets with a gap are untested, and on ten faces of other crystals ionisation energies were on average 0.8 eV too low in r²SCAN and 0.4 eV off in HSE06, and up to 1.7 and 1.1 too low."}, "notes": ["The slab was started in the crystal's magnetic order, and no other was tried at the face.", "The band edges are the crystal's own, and leave out the face's states in the gap.", "The moments are sizes, for each element's outermost atoms, however deep those lie. Each is within a sphere whose radius is about 0.4 of its atom's shortest bond, so a change in that bond at the face changes the value by that alone.", "The cut breaks 12.8 Sr–O (2.65 to 2.78 Å), 4.3 Ho–O (2.21 Å) and 4.3 Ru–O (1.96 Å) bonds per nm², besides 4.3 Sr–O (3.21 Å) contacts, for the two new faces together.", "The slab's atoms weren't shaken in DFT, so any distortion that orders the orbitals at the face may have been missed. In our tests with a U on six faces whose ions have a choice of orbitals, shaking lowered two surface energies, by 12 and 23%.", "The band edges leave out the 4f levels of Ho, which may really lie in the gap and set the ionisation energy or the affinity.", "The slab is bare and stoichiometric. A learned potential (PET-OMat) chose its cut and starting positions, from which r²SCAN relaxed it, with its middle held. A reconstruction may have been missed.", "The remaining notes are on the crystal's structure and ground state.", "Ho is calculated as trivalent, with its 4f electrons held in the core, so their moment and levels are left out. Its PAW file is pslibrary's, regenerated with an added f projector that was set by agreement with VASP.", "r²SCAN can choose the wrong magnetic order, or give one to a crystal that really has none."], "caution": "The crystal's structure or ground state is in some doubt; see the notes after the results.", "values": {"surface_energy_J_per_m2": 1.36, "ionisation_energy_eV": 5.59, "electron_affinity_eV": 4.51, "ionisation_energy_hse06_eV": 6.59, "electron_affinity_hse06_eV": 4.22, "gap_at_face_eV": 0.85, "filled_surface_states_above_valence_top_eV": 0.23, "tensile_surface_stress_averaged_over_directions_N_per_m": 0.4, "outer_atoms_move_out_from_slab_middle_A": {"O": -0.35}, "moment_within_spheres_of_topmost_atoms_μB": {"Ru": 1.36}, "their_moment_within_spheres_in_the_crystal_μB": {"Ru": 1.6}}, "structure": {"cell": {"a": 5.757, "b": 5.79, "c": 9.953, "beta": 125.02}, "sites": [["Sr", "4e", 0.2579, 0.0323, 0.7508], ["Ho", "2a", 0, 0, 0], ["Ru", "2d", 0.5, 0, 0.5], ["O", "4e", 0.1955, 0.0161, 0.2659], ["O", "4e", 0.2687, 0.7015, 0.0366], ["O", "4e", 0.3392, 0.2303, 0.038]], "relaxed_in": "r²SCAN", "starting_structure": "a measured one from the Crystallography Open Database", "slab": {"atoms": 60, "thickness_A": 17.4, "surface_cell": {"a": 5.76, "b": 8.15, "gamma": 90.3}}}, "ground_state": {"method": "r²SCAN", "program": "our DFT code", "energy_above_hull_meV_per_atom": 0, "magnetic_order_without_4f_moments": "antiferromagnetic"}, "notes_on_the_results": {"notes": ["The remaining notes are on the crystal's structure and ground state.", "Without a U, the gap in r²SCAN of a compound with moments on an open d shell can be several times too narrow.", "The ground state leaves out spin–orbit coupling, which is strong on Ru, and can change or remove the moments, and with them the order and any gap."]}, "run_times": {"this_property": ["The learned potential PET-OMat, first guess at the structure, which DFT may not use (20 atoms): 8 s on 4 vCPUs (Intel Xeon).", "The learned potential PET-OMat, screening and relaxations of candidate slabs, 3 runs (at most 96 atoms): from 87 s (1 face) to 8.1 min (14 faces) on 16 vCPUs (AMD EPYC), summing to 12 min.", "Our DFT code, r²SCAN single point, 14 runs (spin-polarised): from 11 s (20 atoms, 48 k-points) to 4.4 min (60 atoms, 25 k-points, cell with vacuum) on 16 vCPUs, summing to 13 min.", "Our DFT code, r²SCAN relaxation in a fixed cell, 6 runs (spin-polarised, cell with vacuum): from 49 s (40 atoms, 6 k-points, 6 steps) to 2.2 min (60 atoms, 16 k-points, 7 steps) on 16 vCPUs (AMD EPYC), summing to 7.1 min.", "Our DFT code, r²SCAN single point with band energies, 4 runs (spin-polarised): from 15 s (20 atoms, 30 k-points, bands at 1 k-point) to 3.6 min (60 atoms, 25 k-points, bands at 38 k-points, cell with vacuum) on 16 vCPUs (AMD EPYC), summing to 10 min.", "Our DFT code, HSE06 single point with band energies (20 atoms, 30 k-points, bands at 4 k-points, spin-polarised): 6.0 min on 16 vCPUs (AMD EPYC).", "Our DFT code, HSE06 single point, 3 runs (40 atoms, spin-polarised, cell with vacuum): from 20 min (9 k-points) to 36 min (6 k-points) on 16 vCPUs (AMD EPYC), summing to 87 min.", "Together these used 36 vCPU-hours.", "These runs were for 3 cuts of its faces together."]}}